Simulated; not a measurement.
{"fragment": "Al(N(CH3)2)(acac)", "formula": "AlC7H13NO2", "abbreviations": {"acac": "acetylacetonate, C5H7O2"}, "face": "RuAl(100)", "about": "Part of a network of reactions for the thermal atomic layer deposition of RuAl on itself. The slab was cut from the crystal at rev-vdW-DF2's lattice (a = 2.993 Å), and is 8.8 Å thick, with its lowest 57% of atoms held and Al outermost. In rev-vdW-DF2 it had the lowest surface energy of 8 endings of 5 low-index faces that aren't polar, each in its smallest cell, at chemical potentials midway between those of the film's equilibria with its two neighbouring solids. In rev-vdW-DF2's tests of this slab with Cl, CO and an adatom, a finer k-mesh than the energies' moved an energy of adsorption by up to 0.02 eV (0.9%), a wider cell (where the site was the same) by 0.02 eV (0.9%), and more held layers by 0.02 eV (1.2%), where the percentages are of those energies' mean size.", "method": "Plane-wave PAW DFT. rev-vdW-DF2 made the structures and vibrations, from starts that learned potentials proposed, and r²SCAN+rVV10, optB88-vdW and RPBE are single points on those structures. optB88-vdW is close kin to rev-vdW-DF2, so their agreement shows little, and RPBE has no dispersion, so it binds large fragments too weakly. A star marks what is adsorbed. Each fragment is alone in its cell on a clean face, where a film that grows is crowded and rough. Energies are electronic, with no zero-point energy unless they say so. The slab is Al72Ru54, with its lowest 72 atoms held, in a cell of 1.61 nm² by 27.5 Å, with a dipole correction. Its k-mesh is 2×2 shifted for structures and 3×3 for energies, which are extrapolated from a Gaussian smearing of 0.2 eV. Each energy had a search for lower electronic states. rev-vdW-DF2's also tested for a magnet, and the other methods have spin only where it found one. Free molecules and solids were relaxed in rev-vdW-DF2 too, in cells and meshes of their own, and each method has one cutoff for them and the slab. Atoms count as bonded within 1.22 times the sum of their covalent radii plus 0.1 Å, and hollows of different stacking aren't told apart. Wavenumbers are with the slab held still, so by the reduced mass the stretch of a bond to one of its atoms is too low, by up to about half where that atom is much the lighter.", "search": "The learned potential PET-MAD relaxed 112 starts, which were made by docking it at random sites. It then tried 96 changes to the lowest. Another learned potential relaxed 144 more starts. DFT relaxed 3 of the proposed structures.", "known_errors": ["Against 9 binding energies of H, O and small molecules on Ru, Rh and Ir, derived from measurements, the mean absolute error was 0.33 eV (29% of the mean size) in rev-vdW-DF2, 0.49 (43%) in r²SCAN+rVV10, 0.33 (29%) in optB88-vdW and 0.29 (25%) in RPBE. In rev-vdW-DF2, all of them were too strong. RPBE's error is mostly that of NH₃ and two alkanes, which it binds too weakly or not at all. In rev-vdW-DF2, 7 differences between them of over 0.2 eV (0.61 on average) were 25% off, and 100% had the right sign. So rev-vdW-DF2 missed our pass mark (0.2 eV and 25%, with differences under 50% off and 85% right in sign). Trends between faces are barely tested. No measured case had a halogen, a precursor or a large ligand, or was on Mo or a compound.", "In all 26 whole reactions that were checked against tabulated enthalpies (of metal halides, carbonyls and RuO₄), all four methods put the way from the gaseous precursor to the film too far uphill, by a mean 1.6 to 1.9 eV a molecule (47% to 57% of the mean size). Their spread doesn't show this error, and how it's shared among the steps is unknown.", "A random 75 early fragments were searched again, about three times as hard and from another seed. In rev-vdW-DF2 that found a state over 0.1 eV lower (3% of a mean formation energy) in 6 of them, by at most 0.8 eV. The larger ones among them had had about 50 to 65 starts on PET-MAD, where later ones have 112."], "first_starts_that_became_something_else_on_PET-MAD": {"Al(cyclo[C(CH3)(O)C(CH3)(O)CH])(N(CH3)2)*": 4, "AlO(CH3CCHC(CH3)O)(N(CH3)2)*": 1, "Al(CH3C(O)CC(CH3)O)(N(CH3)2)* + H*": 1}, "formation_energy_eV": {"reaction": "Al(solid) + 7 CH4(g) + 2 H2O(g) + NH3(g) → Al(N(CH3)2)(acac)* + 11 H2(g)", "rev-vdW-DF2": 2.52, "r²SCAN+rVV10": 3.31, "optB88-vdW": 2.02, "RPBE": 5.85, "range": "3.83 eV, 112% of their mean size (1.29 eV without RPBE)", "signs": "agree"}, "in_rev-vdW-DF2": {"bonded": "Al to 4 Al and 1 Ru; C to 1 Al; O to 1 Al (×2); N to 1 Al", "bonds_to_the_slab_Å": {"Al1–Al(s)": [2.5, 2.65, 2.74, 3.1], "Al1–Ru(s)": [2.56], "C6–Al(s)": [2.22], "O7–Al(s)": [1.88], "O15–Al(s)": [1.99], "N20–Al(s)": [2.14]}, "own_bonds_Å": {"C2–C6": 1.52, "Al1–O7": 1.85, "C6–O7": 1.5, "C6–C8": 1.47, "C8–C10": 1.36, "C10–C11": 1.49, "Al1–O15": 1.85, "C10–O15": 1.41, "Al1–N20": 1.93, "C16–N20": 1.48, "N20–C21": 1.48}, "bader_charge_e": -1.23, "bader_charges_e": {"Al1": 2.26, "C2": 0.04, "C6": -0.08, "O7": -1.43, "C8": -0.06, "C10": 0.37, "C11": 0.04, "O15": -1.45, "C16": 0.3, "N20": -1.48, "C21": 0.3}, "work_function_eV": {"clean": 3.39, "with_it": 3.06}, "d_band_centre_of_the_bonded_atoms_when_clean_eV": -1.23, "largest_move_of_a_slab_atom_Å": 0.32, "poses_and_their_eV_above_it_on_the_structures_mesh": [["Al to 4 Al and 1 Ru; C to 1 Al; O to 1 Al (×2); N to 1 Al", 0.0], ["Al to 4 Al and 1 Ru; O to 1 Al; C to 1 Al; N to 1 Al", 0.2], ["Al to 4 Al and 1 Ru; O to 1 Al; N to 1 Al", 0.86]], "structure_Å": "Al1 0.00 0.00 1.59; C2 -0.77 -3.77 3.11; H3 -1.58 -4.45 3.41; H4 -0.35 -3.30 4.03; H5 0.03 -4.37 2.64; C6 -1.29 -2.72 2.14; O7 -0.13 -1.83 1.82; C8 -2.39 -1.93 2.71; H9 -3.14 -2.52 3.25; C10 -2.61 -0.59 2.70; C11 -3.74 0.11 3.39; H12 -4.43 -0.61 3.85; H13 -4.31 0.73 2.68; H14 -3.36 0.78 4.17; O15 -1.76 0.32 2.04; C16 2.45 -0.64 3.07; H17 3.53 -0.42 3.13; H18 2.32 -1.62 2.58; H19 2.06 -0.71 4.10; N20 1.76 0.41 2.30; C21 1.93 1.70 2.99; H22 1.53 1.65 4.02; H23 1.40 2.50 2.45; H24 3.00 1.98 3.04; Ru(s) 0.12 0.43 -0.93; Al(s) 0.15 -1.90 -0.04; Al(s) 0.12 2.65 0.00; Al(s) -2.13 0.48 0.09; Al(s) 2.33 0.47 0.23; Al(s) -1.93 -3.65 0.22"}, "run_times": ["a search for a fragment's poses with the learned potential PET-MAD (150 atoms): 1,564 s on 16 vCPUs (AMD EPYC).", "relaxations with a learned potential, and not DFT (150 atoms): 39 s on one shared H100.", "rev-vdW-DF2 relaxation of a slab, 4 runs (126 to 150 atoms): 84 to 536 s each on 16 vCPUs (AMD EPYC).", "rev-vdW-DF2 single point on a slab, with a search for lower electronic states, 3 runs (126 to 150 atoms): 52 to 442 s each on 16 vCPUs (AMD EPYC).", "r²SCAN+rVV10 single point on a slab, with a search for lower electronic states, 2 runs (126 to 150 atoms): 200 to 325 s each on 16 vCPUs (AMD EPYC).", "optB88-vdW single point on a slab, with a search for lower electronic states, 2 runs (126 to 150 atoms): 91 to 130 s each on 16 vCPUs (AMD EPYC).", "RPBE single point on a slab, with a search for lower electronic states, 2 runs (126 to 150 atoms): 63 to 135 s each on 16 vCPUs (AMD EPYC).", "rev-vdW-DF2 force constants of an adsorbate by finite differences in the DFT code, 4 runs (150 atoms): 908 to 1,478 s each on 16 vCPUs (AMD EPYC)."]}